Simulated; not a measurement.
{"formula": "TiPdZn", "space_group": "P6_3/mmc", "property": "optical response and colour of a metal", "method": {"name": "r²SCAN", "program": "dft", "known_error": "In our tests on 21 metals, its reflectance near 633 nm missed the measured one by 4 percentage points in the median, but by 19 to 28 in copper, TiN and AuAl₂, and in an earlier test by 38 in VN."}, "notes": ["The spectrum is that of independent particles, without local fields or spin–orbit coupling. The free electrons' damping isn't calculated, but taken as 0.1 eV. The transitions between bands are smeared by 0.1 eV, and their lifetimes, which would smooth peaks and dips, are left out.", "A reflectance is a flat surface's at normal incidence, and the colour is that of its mirror reflection in daylight. They and ε are means over polarisations. The film is free-standing and has that mean ε, and the sunlight is AM1.5G. The sphere is far smaller than the wavelength, and a value for a range is a mean over photon energy.", "These are the figures of the magnetic order that is given, and can change much with that order. The plasma energy and colour can be far off if the moments are false. Its magnetic order, with its orbitals, has less symmetry than the structure, and so adds to any difference between polarisations. Domains, or warmth, would average that part out.", "The lowest plasmon is taken as the first energy at which ε₁ rises through zero with an ε₂ under 2, or under 5 if that zero is sharp. The strongest peak of energy loss can lie far higher. Over 8 eV ε₁ often grazes zero, so the plasmon can be many eV wide, and another zero could have counted. Its energy hasn't been tested against measurement."], "caution": "The crystal's structure or ground state is in some doubt; see the notes after the results.", "structure": {"cell": {"a": 4.415, "c": 5.241}, "sites": [["Ti", "2a", 0, 0, 0], ["Pd", "2c", "1/3", "2/3", 0.25], ["Zn", "2d", "1/3", "2/3", 0.75]], "relaxed_in": "r²SCAN", "starting_structure": "a guess, made by putting other elements into another crystal's structure, and relaxing or resizing it with learned potentials"}, "values": {"unscreened_plasma_energy_of_free_electrons_eV": 3.66, "least_unscreened_plasma_energy_over_polarisations_eV": 3.34, "polarisation_of_plasmon_and_onset": "across c", "lowest_plasmon_eV": 12.5, "interband_onset_eV": null, "reflectance_percent": {"450 nm": 53, "550 nm": 64, "633 nm": 64, "650 nm": 63}, "permittivity_at_633_nm": {"ε1": -7.6, "ε2": 29}, "interband_ε2": {"0.5 eV": 32, "0.75 eV": 44, "1 eV": 42, "1.25 eV": 47, "1.5 eV": 38, "2 eV": 28, "3 eV": 9.7, "5 eV": 8.2}, "plasmonic_quality_−ε1/ε2_at_633_nm": 0.26, "colour_CIELAB": {"L*": 84, "a*": -4, "b*": 9, "C*": 10}, "sunlight_absorbed_by_an_opaque_piece_percent": 39, "daylight_through_a_10_nm_film_percent": 19, "width_of_hyperbolic_range_eV": 0.0, "absorption_of_a_small_sphere_in_water_um2_per_um3": {"400 to 700 nm": 17, "700 to 1350 nm": 4.2}, "mean_interband_ε2_from_800_to_2500_nm": 43}, "ground_state": {"method": "r²SCAN", "program": "dft", "energy_above_hull_meV_per_atom": 0, "magnetic_order": "antiferromagnetic"}, "notes_on_the_results": {"notes": ["The free electrons' plasma energy is 3.66 eV (3.8 across c and 3.3 along c). The plasmon is given for light polarised across c, where the crystal conducts best. That polarisation's ε₁ first rises through zero at 0.95 eV, but with an ε₂ of 32 that is too damped to count as a plasmon. The lowest zero that is sharp, or has little loss, is the plasmon at 12.50 eV.", "Up to 8 eV, the mean ε₂ of the transitions between bands has local peaks of 47 at 1.2 eV and 14 at 4.1 eV. For light polarised across c, the ε₂ of the transitions between bands is already over 1 at 0.3 eV, the lowest energy that is looked at, so no onset is given. A clear window, in which it stays under 1 just above the plasmon, is looked for only where the plasmon lies under 5 eV.", "At 633 nm, by axis, ε is −0.48 + 26i across c and −22 + 34i along c. Depending on the polarisation, it reflects 58% across c and 74% along c, a contrast of 17 points by the unrounded values.", "Between 0.5 and 5 eV, a small sphere of it in water absorbs with its most prominent peak at 3.36 eV, where its cross-section for each volume is 35 μm² per μm³ and ε is −2.6 + 8.5i for the polarisation that absorbs most. By 5 eV that cross-section has risen further, to 65. The sphere's plasmon needs ε₁ near −3.5 and a small ε₂.", "From 0.41 eV to 1.95 eV, ε₁ is negative for one polarisation and positive for another, and that is the widest of several such stretches. But to count as hyperbolic it has to be larger in size than ε₂ in both, and no such range is 0.05 eV wide. Within that stretch it comes nearest at 0.46 eV, where ε is −37 + 50i across c and 23 + 31i along c.", "The remaining notes are on the crystal's structure and ground state.", "Learned potentials relaxed some other structures of this formula and put them higher, and DFT didn't calculate them, so one may still be lower.", "Only some starts reach its moments, and DFT often gives such a metal moments that the real one lacks, so this one's may not be real.", "In its magnetic order, a distortion shifts atoms by up to 0.02 Å, which is averaged out in the structure that is given."]}, "run_times": {"this_property": ["r²SCAN single point with independent-particle optics (12 atoms, 864 k-points, 95 empty bands, spin-polarised): 59 min on 16 vCPUs (AMD EPYC)."]}}